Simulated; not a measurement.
{"formula": "FeAl3", "space_group": "P4_2/mnm", "property": "electric field gradients and quadrupole couplings", "method": {"name": "r²SCAN", "program": "dft", "known_error": "In our tests on 74 crystals, 83 quadrupole couplings of various elements lay typically 10% from the measured ones, and within 25% four times in five, though small ones can be far off."}, "notes": ["The gradients are for atoms at rest. Vzz is the tensor's principal value of largest size. A coupling is the size of eQVzz/h, for the isotope's tabulated quadrupole moment Q (Stone, IAEA, INDC(NDS)-0833, 2021). A site's number counts its element's sites in the structure's order.", "The remaining notes are on the crystal's structure and ground state.", "r²SCAN puts the magnetic metals Cr, Fe and Co too low in energy beside many of their compounds, so one that has been made can seem unstable, most of all where that element is among its competing phases.", "In an intermetallic compound, boride, carbide or silicide of a transition metal, the gap in r²SCAN can be too wide as well as too narrow."], "caution": "Some of these results are doubtful; see the notes after them.", "values": {"sites": {"Fe": {"Vzz_1e21_V_per_m2": 1.75, "asymmetry": 0.93}, "Al1": {"Vzz_1e21_V_per_m2": -7.06, "asymmetry": 0.14, "Vzz_axis": "at right angles to c (towards a neighbouring Fe)", "isotope": "27Al", "quadrupole_coupling_size_MHz": 25.0, "highest_NQR_line_MHz": 7.47}, "Al2": {"Vzz_1e21_V_per_m2": -5.23, "asymmetry": 0.89, "Vzz_axis": "towards a neighbouring Fe", "isotope": "27Al", "quadrupole_coupling_size_MHz": 18.5, "highest_NQR_line_MHz": 4.99}}}, "structure": {"cell": {"a": 6.239, "c": 6.266}, "sites": [["Fe", "4f", 0.1545, 0.1545, 0], ["Al", "4c", 0, 0.5, 0], ["Al", "8j", 0.344, 0.344, 0.2628]], "relaxed_in": "r²SCAN", "starting_structure": "a calculated one from the Alexandria database"}, "ground_state": {"method": "r²SCAN", "program": "dft", "energy_above_hull_meV_per_atom": 19, "magnetic_order": "none"}, "notes_on_the_results": {"notes": ["By Löwdin's projections, Al1's p orbital along the axis of Vzz holds 0.89 electrons, and the two across it 0.57 each on average; Al2's p orbital along the axis of Vzz holds 0.88 electrons, and the two across it 0.64 each on average. These counts move charge from anions to cations, so they compare only between sites with like neighbours, and to about 0.03 electron. They can explain a change of tens of percent in a gradient, but no smaller one.", "Where the asymmetry is near 1, Vzz's sign and axis say little."]}, "run_times": {"this_property": ["r²SCAN single point with electric field gradients (16 atoms, 150 k-points): 9 s on 4 vCPUs (Intel Xeon).", "r²SCAN single point (16 atoms, 150 k-points): 12 s on 4 vCPUs (Intel Xeon).", "Together these used 84 vCPU-seconds."]}}